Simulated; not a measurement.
{"formula": "Ni6GaAs", "space_group": "P4/mmm", "property": "Bader charges", "method": {"name": "r²SCAN, with Bader's analysis of the density", "program": "our DFT code", "known_error": "In our tests on over 100 crystals, our DFT code's and VASP's mean charges of an element differed by 0.01 e in the median, and by about 0.3 e at most, in perchlorates, where our DFT code's match a calculation with all the electrons."}, "notes": ["A Bader charge is not an oxidation state: in a salt it's usually smaller, and in an alloy it also counts how the atoms share the space.", "Our own script averages the atoms' charges, and gives any maximum of the density on a bond between two like atoms of a non-metal or metalloid to those atoms.", "Electrons between the atoms, as in an electride, count as an atom's unless the density has a maximum there."], "caution": "The crystal's structure or ground state is in some doubt; see the notes after the results.", "values": {"mean_charges_e": {"Ni": -0.05, "Ga": 0.45, "As": -0.12}, "mean_basin_volumes_Å3": {"Ni": 10.7, "Ga": 10.9, "As": 13.7}}, "structure": {"cell": {"a": 5.009, "c": 3.531}, "sites": [["Ni", "2e", 0, 0.5, 0.5], ["Ni", "4j", 0.2499, 0.2499, 0], ["Ga", "1b", 0, 0, 0.5], ["As", "1d", 0.5, 0.5, 0.5]], "relaxed_in": "r²SCAN", "starting_structure": "a calculated one from the Alexandria database"}, "ground_state": {"method": "r²SCAN", "program": "our DFT code", "energy_above_hull_meV_per_atom": 27, "magnetic_order": "ferromagnetic", "kind_of_order_is_decided_in_this_method": false}, "notes_on_the_results": {"notes": ["The remaining notes are on the crystal's structure and ground state.", "The magnetic order is undecided, since the lowest states are too close to rank with confidence. DFT often gives a metal weak moments that the real one lacks, so this one's may not be real."]}, "run_times": {"this_property": ["Our DFT code, r²SCAN single point with Bader charges (8 atoms, 980 k-points, spin-polarised): 2.1 min on 4 vCPUs (AMD EPYC)."]}}